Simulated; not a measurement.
{"formula": "NbMn4Sn", "space_group": "F-43m", "property": "magnetic moments under pressure", "method": {"name": "r²SCAN, from cells of slightly less and more volume with the shape and atoms relaxed, at 0 K", "program": "dft", "known_error": "In our tests of r²SCAN on three strongly magnetic metals, the net moment's fall with pressure was within 12% of the measured one in two of them, but three times too small in YFe₂, and in 29 crystals whose d ln m/d ln V was 1 or more, another meta-GGA found no magnetic order in half, and typically differed by a factor of two in the rest."}, "notes": ["r²SCAN can give V, Cr or Mn moments that are too large, or that the real metal lacks, and may then make it far too soft. In one test, on ten metals in which a third or more of the atoms were of those elements and had at least 1 μB, three bulk moduli were 24 to 43% below the measured ones, and the rest within 18%.", "The values leave out spin–orbit coupling.", "The remaining notes are on the crystal's structure and ground state.", "r²SCAN can give a metal moments that are too large, or that the real one lacks, and can choose the wrong order."], "caution": "The crystal's structure or ground state is in some doubt; see the notes after the results.", "values": {"log_moment_slope_with_log_volume": 2.1, "hydrostatic_bulk_modulus_GPa": 84.5}, "structure": {"cell": {"a": 7.056}, "sites": [["Nb", "4a", 0, 0, 0], ["Mn", "16e", 0.6248, 0.6248, 0.6248], ["Sn", "4c", 0.25, 0.25, 0.25]], "relaxed_in": "r²SCAN", "starting_structure": "a calculated one from the Alexandria database"}, "ground_state": {"method": "r²SCAN", "program": "dft", "energy_above_hull_meV_per_atom": 111, "magnetic_order": "antiferromagnetic"}, "notes_on_the_results": {"notes": ["With 2% less and more volume (steps of 0.02 in ln V), and the shape and atoms relaxed, in the same magnetic order, the pressure changes by +1.84 and −1.54 GPa, which is a bulk modulus of 84.5 GPa.", "The integral of the spin density's size, which is 2.04 μB per atom, changes by −4.20% when squeezed and by +4.19% when stretched, so d ln m/d ln V is 2.10.", "The remaining notes are on the crystal's structure and ground state.", "In its magnetic order, a distortion shifts atoms by up to 0.04 Å, which is averaged out in the structure that is given."]}, "run_times": {"this_property": ["r²SCAN relaxation in a fixed cell, 7 runs (12 atoms, 490 k-points, spin-polarised): from 21 s (1 step) to 73 s (3 steps) on 16 vCPUs, summing to 5.9 min."]}}